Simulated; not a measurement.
{"formula": "KNaLaNbO5", "space_group": "P4/nmm", "property": "point defect", "of": {"defect": "W on Nb's site"}, "method": {"name": "HSE06 supercell at one k-point, with the atoms held where r²SCAN left them after a search in PBEsol, and corrected for its size", "program": "VASP 6.6.1, with our DFT code for the band gap and the permittivities, and pydefect 0.10.1 for the correction"}, "notes": ["Charges from +1 to −1 were calculated, in a supercell of 72 atoms whose images lie 11.6 Å apart. There, at one mean-value k-point, away from Γ, VASP relaxed twelve defect structures with PBEsol, and then, with r²SCAN, the best at each charge that the defect held. A relaxation stops, often at its first step in the second functional, once it is predicted to gain under 4 meV more in the first or 8 meV in the second, and that gain is counted. One that runs out of steps may have up to 50 meV left. The size correction (after Kumagai and Oba) uses a static permittivity of 13.7 to 13.9 by axis.", "Where W has a partly filled d or f shell, its levels are less sure, since its structures and spins come from semilocal functionals, and a hybrid too can misplace such a shell. Much of the conduction-band bottom lies on La, whose 4f levels r²SCAN misplaces, so the defect's levels are less sure than usual.", "Only the nearest neighbours are listed, so longer bonds may be left out.", "In such a compound of Nb, HSE06's gap may be too wide as well as too narrow, and the levels' depths err with it.", "Spin–orbit coupling is left out, though it is strong in the 5d shell of W, so any level or spin that involves that shell is less sure.", "The remaining notes are on the crystal's structure and ground state.", "In a wide-gap oxide of Ti, V, Nb, Ta, Mo or W, the gap in r²SCAN is typically 0 to 15% below the measured edge of absorption, by our tests."], "caution": "Some of these results are doubtful; see the notes after them.", "structure": {"origin_choice": 2, "cell": {"a": 5.796, "c": 8.271}, "sites": [["K", "2a", 0.75, 0.25, 0], ["Na", "2c", 0.25, 0.25, 0.2413], ["La", "2b", 0.75, 0.25, 0.5], ["Nb", "2c", 0.25, 0.25, 0.747], ["O", "2c", 0.25, 0.25, 0.9686], ["O", "8j", 0.0216, 0.0216, 0.6762]], "relaxed_in": "r²SCAN", "starting_structure": "a measured one from the Crystallography Open Database"}, "values": {"host_band_gap_eV": 5.07, "stable_charges": [1, 0], "transition_levels": [{"charges": "+1/0", "above_valence_band_eV": 3.99, "below_conduction_band_eV": 1.07}]}, "ground_state": {"method": "r²SCAN", "program": "our DFT code", "energy_above_hull_meV_per_atom": 0, "magnetic_order": "none"}, "notes_on_the_results": {"notes": ["VASP then ran HSE06 on three of the defect's structures and on the perfect cell, with the atoms held. Those are the states that were stable in r²SCAN or might become so, with any other spin that lay lowest in PBEsol but that neither of the two could hold, and the hybrid hasn't tested any other charge. The valence-band top is the perfect cell's highest level, moved by r²SCAN's step from its k-point to the true top, and the gap of 5.1 eV is HSE06's by our DFT code.", "As the Fermi level rises through the gap, the defect's charge goes from +1 to 0. (+1/0) lies 3.99 eV above the valence-band top and 1.07 eV below the conduction-band bottom. No negative state was found to be stable in the gap (though the crossing (0/−1) lies only 0.01 eV inside the conduction band).", "Counting from the valence-band top, the study from r²SCAN's energies, in the same gap, has (+1/0) at 4.12 eV; (0/−1) at 4.90 eV.", "At a charge of +1, it has 5 O at 1.79 to 1.89 Å, where Nb had 5 O at 1.83 to 1.96 Å. At a charge of 0, with one unpaired electron and 83% of the atoms' spin on one W, it has 5 O at 1.79 to 1.97 Å, where Nb had 5 O at 1.83 to 1.96 Å.", "In r²SCAN another spin lay about as low at a charge of −1. The hybrid may not have been run with that spin, so such a charge may be more stable than it seems here."], "on_the_method": {"known_error": "Twenty donors' levels were 0.13 eV from measured ones on average, but the eight deeper than 0.1 eV were 0.3 off and the worst 1.2."}}, "run_times": {"this_property": ["Our DFT code, r²SCAN single point (18 atoms, 36 k-points): 7 s on 4 vCPUs (Intel Xeon 6975P-C).", "Our DFT code, HSE06 single point (18 atoms, 32 k-points): 42 s on 16 vCPUs (AMD EPYC).", "Our DFT code, r²SCAN single point with band energies (18 atoms, 64 k-points, bands at 4 k-points): 12 s on 4 vCPUs (AMD EPYC).", "Our DFT code, r²SCAN DFPT Γ-point phonons, permittivity and Born charges with their ground state (18 atoms, 36 k-points, further k-points of its own for the field's response): 37 s on 16 vCPUs (AMD EPYC).", "pydefect, finite-size charge corrections, 14 runs: 2 s each on 4 vCPUs (AMD EPYC), summing to 28 s.", "Its runs, timed or not, include those on the perfect crystal, and the semilocal search for the defect's structures."]}}